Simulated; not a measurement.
{"formula": "Rb4ScU3S8", "space_group": "R-3m", "property": "orbital make-up of the electronic states", "method": {"name": "r²SCAN+rVV10, with Löwdin's projections of the states", "program": "our DFT code", "known_error": "In our tests on 61 crystals, our DFT code and VASP agreed within 0.05 eV on a centre and 1 point on a share nine times in ten, but another choice of orbitals often changes a share by 10 to 60% of itself, and typically moves a centre by 0.1 eV, or by 0.3 for an early metal's d and 0.7 for a metal's p."}, "notes": ["Our DFT code projects the states on free atoms' orbitals, made orthogonal by Löwdin's method, and our own script averages over energy, so counts and shares are approximate.", "A shell's centre is the mean energy of the middle 80% of its filled states, over all its element's atoms, and its marks are the means around their 10% and 90% points. Its count includes its share of the bonds, so a formally empty shell has one too.", "Energies are from the Fermi level, and states are counted down to −12 eV, or −17 for Rb 4p, Sc 3d, U 6d and S 3p. A shell may have gaps between its marks, so its centre is a mean and needn't be a level. Weight in a distant band can pull a mark far out, and the centre too.", "In reality the 5f states of U are much changed by spin–orbit coupling and by correlation, which are left out, so their figures are only a rough guide.", "Densities of states are of both spins, and are converged to about 5%, except beside narrow peaks and in dips. Those at the Fermi level are averaged over about 0.1 eV, so beside a steep edge they take in its tail.", "The empty d shell of Rb isn't projected on, though those of Ca, Sr and Ba are. So the other atoms' figures take in part of that weight, and can read up to about a fifth higher than they would beside one of those three.", "The rest of the states lies in shells that aren't named, such as most elements' outer s, or in no orbital, as between the atoms. Most metals' empty p shells aren't projected on, so their neighbours' counts and shares take in part of that weight.", "The d shells of Sc and U are wide enough to take in part of the neighbours' states, so their weight in the filled states and at the Fermi level can be too high.", "These states are calculated without spin–orbit coupling, which would split Rb 4p.", "The remaining notes are on the crystal's structure and ground state.", "A partly filled 5f shell has several states in r²SCAN, and a calculation can end in one that is up to 0.1 eV per atom above the lowest, with another gap and another ranking of the magnetic orders.", "The ground state's moments on uranium are the spins alone, without the orbital moments that spin–orbit coupling brings. The real moments on uranium, and their order, may be quite different, or they may vanish.", "r²SCAN puts the filled 5f levels of uranium too high and the empty ones too low, which can close a gap.", "r²SCAN+rVV10 can give a metal moments that are too large, or that the real one lacks, and can choose the wrong order."], "caution": "The crystal's structure or ground state is in some doubt; see the notes after the results.", "structure": {"cell": {"a": 8.1, "c": 22.871}, "sites": [["Rb", "3a", 0, 0, 0], ["Rb", "9e", 0.5, 0, 0], ["Sc", "3b", 0, 0, 0.5], ["U", "9d", 0.5, 0, 0.5], ["S", "6c", 0, 0, 0.2336], ["S", "18h", 0.1596, 0.8404, 0.5642]], "relaxed_in": "r²SCAN+rVV10", "starting_structure": "a calculated one from the Alexandria database"}, "values": {"filled_shells": {"Rb 4p": {"electrons_per_atom": 6.0, "centre_eV": -12.69, "lower_mark_eV": -13.4, "upper_mark_eV": -12.3}, "Sc 3d": {"electrons_per_atom": 1.6, "centre_eV": null, "lower_mark_eV": null, "upper_mark_eV": -1.2}, "U 6d": {"electrons_per_atom": 2.2, "centre_eV": null, "lower_mark_eV": null, "upper_mark_eV": -1.8}, "U 5f": {"electrons_per_atom": 3.0, "centre_eV": -0.96, "lower_mark_eV": -3.5, "upper_mark_eV": -0.4}, "S 3p": {"electrons_per_atom": 4.8, "centre_eV": -4.03, "lower_mark_eV": -5.1, "upper_mark_eV": -3.2}}, "states_at_the_fermi_level_per_eV_per_atom": 0.18, "mean_states_per_eV_per_atom_in_ranges_from_the_fermi_level": {"−1.5 to 0 eV": 0.37, "−0.3 to 0 eV": 0.26, "0 to 0.3 eV": 0.32, "0 to 1.5 eV": 0.91}, "shares_at_the_fermi_level_percent": {"U 5f": 47, "U 6d": 22, "Sc 3d": 12, "S 3p": 10, "the rest": 8}, "states_at_the_fermi_level_per_eV_per_atom_of_its_element": {"Sc 3d": 0.34, "U 6d": 0.21, "U 5f": 0.45, "S 3p": 0.038}}, "ground_state": {"method": "r²SCAN+rVV10", "program": "our DFT code", "energy_above_hull_meV_per_atom": 11, "magnetic_order": "antiferromagnetic", "kind_of_order_is_decided_in_this_method": false}, "notes_on_the_results": {"notes": ["Part of Sc 3d lies far down, among the s bands, which pull its lower mark down to −9.3 eV, and can pull its centre too, which comes out at −4.03 eV, so neither is given as a value.", "Part of U 6d lies far down, among the s bands, which pull its lower mark down to −13.8 eV, and can pull its centre too, which comes out at −5.52 eV, so neither is given as a value.", "Within 1.5 eV of the Fermi level the density of states, per eV and atom and averaged over about 0.1 eV, is highest (1.85) at the upper end of that range. Unaveraged, it is under 0.002, as in a gap or a very light band, from about −2.90 to −1.00 eV.", "The remaining notes are on the crystal's structure and ground state.", "The magnetic order is undecided, since the lowest states are too close to rank with confidence.", "The ground state's bands, in r²SCAN+rVV10, touch or overlap only slightly, and that functional can close a real gap."]}, "run_times": {"this_property": ["Our DFT code, r²SCAN+rVV10 single point with density of states (32 atoms, 5×5×5 k-mesh, 10×10×10 k-mesh for the density of states, spin-polarised): 25 min on 32 vCPUs (Intel Xeon)."]}}